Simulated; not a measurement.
{"formula": "V6Mo5Rh", "space_group": "Immm", "property": "electric field gradients and quadrupole couplings", "method": {"name": "r²SCAN", "program": "dft", "known_error": "In our tests on 74 crystals, 83 quadrupole couplings of various elements lay typically 10% from the measured ones, and within 25% four times in five, though small ones can be far off."}, "notes": ["The gradients are for atoms at rest. Vzz is the tensor's principal value of largest size. A coupling is the size of eQVzz/h, for the isotope's tabulated quadrupole moment Q (Stone, IAEA, INDC(NDS)-0833, 2021). A site's number counts its element's sites in the structure's order."], "caution": "Some of these results are doubtful; see the notes after them.", "values": {"sites": {"V1": {"Vzz_1e21_V_per_m2": 0.72, "asymmetry": 0.73, "Vzz_axis": "along a", "isotope": "51V", "quadrupole_coupling_size_MHz": 0.902, "highest_NQR_line_MHz": 0.182}, "V2": {"Vzz_1e21_V_per_m2": 0.6, "asymmetry": 0.52, "Vzz_axis": "along its bonds to Mo and Rh", "isotope": "51V", "quadrupole_coupling_size_MHz": 0.75, "highest_NQR_line_MHz": 0.156}, "Mo1": {"Vzz_1e21_V_per_m2": 8.02, "asymmetry": 0.17, "isotope": "95Mo", "quadrupole_coupling_size_MHz": 4.27, "highest_NQR_line_MHz": 1.27}, "Mo2": {"Vzz_1e21_V_per_m2": null}, "Mo3": {"Vzz_1e21_V_per_m2": -4.12, "asymmetry": 0.0, "isotope": "95Mo", "quadrupole_coupling_size_MHz": 2.19, "highest_NQR_line_MHz": 0.658}, "Rh": {"Vzz_1e21_V_per_m2": 1.17, "asymmetry": 0.07}}}, "structure": {"cell": {"a": 4.31, "b": 6.085, "c": 12.93}, "sites": [["V", "4g", 0, 0.2461, 0], ["V", "8l", 0, 0.2519, 0.3324], ["Mo", "2b", 0, 0.5, 0.5], ["Mo", "4i", 0, 0, 0.1671], ["Mo", "4j", 0.5, 0, 0.3361], ["Rh", "2c", 0.5, 0.5, 0]], "relaxed_in": "r²SCAN", "starting_structure": "a calculated one from the Alexandria database"}, "ground_state": {"method": "r²SCAN", "program": "dft", "energy_above_hull_meV_per_atom": 0, "magnetic_order": "none"}, "notes_on_the_results": {"notes": ["In 10²¹ V/m², Vzz comes out as +0.1 (asymmetry 0.17) at Mo2. That isn't given as a value, since it changes much with the k-points.", "At V1, a coarser mesh of k-points changes the gradient by 8%.", "At V2, a coarser mesh of k-points changes the gradient by 15%.", "By Löwdin's projections, V1's d orbitals hold 3.88 electrons, and dxy + dx²−y² − (dxz + dyz)/2 − dz² is +0.12, with z along the axis of Vzz; V2's d orbitals hold 3.89 electrons, and dxy + dx²−y² − (dxz + dyz)/2 − dz² is +0.11, with z along the axis of Vzz. These counts move charge from anions to cations, so they compare only between sites with like neighbours, and to about 0.03 electron. A positive imbalance makes Vzz more positive, but uneven p orbitals, which aren't counted, often outweigh it.", "At Mo1, Mo3 and Rh, a coarser mesh of k-points may change the gradient by up to a quarter, or by 0.04 × 10²¹ V/m² where it is small."]}, "run_times": {"this_property": ["r²SCAN single point with electric field gradients, 2 runs (12 atoms): 11 s (540 k-points) and 16 s (1,125 k-points) on 16 vCPUs (AMD EPYC).", "r²SCAN single point (12 atoms, 540 k-points): 16 s on 16 vCPUs (AMD EPYC).", "Together these used 11 vCPU-minutes."]}}